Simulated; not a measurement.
{"formula": "MgB2", "space_group": "P6/mmm", "property": "optical response and colour of a metal", "method": {"name": "r²SCAN", "program": "dft", "known_error": "In our tests on 21 metals, its reflectance near 633 nm missed the measured one by 4 percentage points in the median, but by 19 to 28 in copper, TiN and AuAl₂, and in an earlier test by 38 in VN."}, "notes": ["The spectrum is that of independent particles, without local fields or spin–orbit coupling. The free electrons' damping isn't calculated, but taken as 0.1 eV. The transitions between bands are smeared by 0.1 eV, and their lifetimes, which would smooth peaks and dips, are left out.", "A reflectance is a flat surface's at normal incidence, and the colour is that of its mirror reflection in daylight. They and ε are means over polarisations. The film is free-standing and has that mean ε, and the sunlight is AM1.5G. The sphere is far smaller than the wavelength, and a value for a range is a mean over photon energy. The dip is the lowest clear local minimum from 390 to 750 nm, and its place is only rough.", "The lowest plasmon is taken as the first energy at which ε₁ rises through zero with an ε₂ under 2, or under 5 if that zero is sharp."], "structure": {"cell": {"a": 3.068, "c": 3.514}, "sites": [["Mg", "1a", 0, 0, 0], ["B", "2d", "1/3", "2/3", 0.5]], "relaxed_in": "r²SCAN", "starting_structure": "a measured one from the Crystallography Open Database"}, "values": {"unscreened_plasma_energy_of_free_electrons_eV": 7.1, "least_unscreened_plasma_energy_over_polarisations_eV": 6.74, "polarisation_of_plasmon_and_onset": "none, as they are those of the mean ε", "lowest_plasmon_eV": null, "interband_onset_eV": null, "reflectance_percent": {"450 nm": 37, "550 nm": 52, "633 nm": 69, "650 nm": 72}, "permittivity_at_633_nm": {"ε1": -4.7, "ε2": 3.5}, "dip_in_reflectance": {"wavelength_nm": 480, "reflectance_percent": 34}, "interband_ε2": {"0.5 eV": 15, "0.75 eV": 2.2, "1 eV": 1.7, "1.25 eV": 1.8, "1.5 eV": 2.1, "2 eV": 3.0, "3 eV": 4.3, "5 eV": 5.0}, "plasmonic_quality_−ε1/ε2_at_633_nm": 1.3, "colour_CIELAB": {"L*": 78, "a*": 6, "b*": 19, "C*": 20}, "sunlight_absorbed_by_an_opaque_piece_percent": 27, "daylight_through_a_10_nm_film_percent": 61, "width_of_hyperbolic_range_eV": 0.0, "absorption_of_a_small_sphere_in_water_um2_per_um3": {"400 to 700 nm": 38, "700 to 1350 nm": 3.8}, "mean_interband_ε2_from_800_to_2500_nm": 3.0}, "measured": ["The measured plasma energy is about 6.3 eV, along c, from the spectral weight below 1.7 eV, at room temperature, by ellipsometry and reflectivity, on a single crystal (quoted by Kuzmenko, arXiv:cond-mat/0702189, 2007).", "Measured: plasma energy 6.3 eV (in the basal plane, 295 K, ellipsometry and reflectivity)."], "ground_state": {"method": "r²SCAN", "program": "dft", "energy_above_hull_meV_per_atom": 0, "magnetic_order": "none"}, "notes_on_the_results": {"notes": ["The free electrons' plasma energy is 7.10 eV (7.3 across c and 6.7 along c). The mean ε₁ first rises through zero at 2.34 eV, but with an ε₂ of 5.1 that is too damped to count as a plasmon. The mean ε has no plasmon up to 16 eV. By axis, the lowest plasmons are: none under 8 eV (a zero at 2.29 eV is too damped) across c and 2.53 eV along c.", "Up to 8 eV, the mean ε₂ of the transitions between bands has local peaks of 8.2 at 2.6 eV, 11 at 5.2 eV and 8.2 at 6.0 eV. It is already over 1 at 0.3 eV, the lowest energy that is looked at, so no onset is given.", "At 633 nm, by axis, ε is −4.5 + 5.0i across c and −5.2 + 0.61i along c. Depending on the polarisation, it reflects 57% across c and 92% along c, a contrast of 35 points.", "Between 0.5 and 5 eV, a small sphere of it in water absorbs with its most prominent peak at 2.11 eV, where its cross-section for each volume is 177 μm² per μm³ and ε is −3.5 + 0.49i for the polarisation that absorbs most. The sphere's plasmon needs ε₁ near −3.5 and a small ε₂.", "From 6.12 eV to 7.86 eV, ε₁ is negative for one polarisation and positive for another, and that is the widest of several such stretches. But to count as hyperbolic it has to be larger in size than ε₂ in both, and no such range is 0.05 eV wide. Within that stretch it comes nearest at 7.20 eV, where ε is 7.0 + 13i across c and −3.6 + 6.7i along c."]}, "run_times": {"this_property": ["r²SCAN single point with independent-particle optics (3 atoms, 2,352 k-points, 11 empty bands): 66 s on 4 vCPUs (AMD EPYC)."]}}